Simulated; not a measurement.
{"formula": "Zr2MnPd9", "space_group": "P4/mmm", "property": "relaxed structure and formation energy", "method": {"name": "r²SCAN", "program": "dft", "known_error": "On magnetic metals in our tests, it missed measured formation enthalpies by 0.08 eV per atom and volumes by 2% on average. Its competing phases and elements may have used any of our builds. Put on one zero, their energies agreed within 0.13 meV per atom in nine of ten, but about one magnetic run in fifty ended in another state."}, "notes": ["A learned potential took the relaxation's first steps, and DFT finished it. No distortion of lower symmetry was looked for, except any that an order of spins or orbitals brings, so the crystal may be unstable against one.", "The hull is built from a list of measured and predicted phases of these elements, in the same method. Most of those were relaxed by a learned potential and then loosely by DFT, which in a few left the potential's cell as it was.", "In our tests the cohesive energies of 22 transition metals missed by 0.4 eV per atom on average, and a compound carries its elements' errors in proportion.", "The states at the Fermi level are averaged over about 0.1 eV.", "A label such as Pd1 counts that element's sites, in the structure's order.", "The formation energy is relative to ω-Zr (lower in r²SCAN than its usual form), antiferromagnetic δ-Mn (lower in r²SCAN than its usual form) and fcc Pd (ferromagnetic in r²SCAN, unlike the real metal; the moments lower that metal by about 10 meV per Pd atom).", "Our list of phases has no other structure of this formula, so none was compared.", "r²SCAN can give a metal moments that are too large, or that the real one lacks, and can choose the wrong order."], "values": {"formation_energy_eV_per_atom": -0.705, "energy_above_hull_meV_per_atom": 0, "cohesive_energy_eV_per_atom": 5.0, "band_gap_eV": 0.0, "states_at_fermi_level_per_eV_per_atom": 0.27, "unenhanced_sommerfeld_coefficient_mJ_per_K2_per_mol_of_atoms": 0.64, "density_g_per_cm3": 10.57, "volume_Å3_per_atom": 15.65, "magnetic_order": "ferromagnetic", "kind_of_order_is_decided_in_this_method": true, "net_moment_μB_per_formula_unit": 4.39, "dimensions_of_bonding": 3, "is_polar": false, "nearest_neighbours_Å": {"Zr–Pd": 2.77, "Mn–Pd": 2.79, "Pd–Pd": 2.79}, "neighbours": {"Zr": "12 Pd (4 at 2.77, 4 at 2.81 and 4 at 2.86 Å) [cuboctahedron]", "Mn": "12 Pd (8 at 2.79 and 4 at 2.81 Å) [cuboctahedron]", "Pd1": "8 Pd at 2.79 Å and 4 Mn at 2.81 Å [cuboctahedron]", "Pd2": "8 Pd at 2.81 Å and 4 Zr at 2.86 Å [cuboctahedron]", "Pd3": "8 Pd (4 at 2.81 and 4 at 2.82 Å) and 4 Zr at 2.81 Å [cuboctahedron]", "Pd4": "2 Zr at 2.77 Å, 2 Mn at 2.79 Å and 8 Pd (2 at 2.79, 4 at 2.81 and 2 at 2.82 Å) [cuboctahedron]"}, "shortest_distances_of_other_pairs_Å": {"Zr–Mn": 3.88, "Zr–Zr": 3.98, "Mn–Mn": 3.98}, "lowest_mixture_of_other_formulas": [{"formula": "Zr3MnPd12", "space_group": "P4/mmm", "share_of_atoms": 0.667, "formation_energy_eV_per_atom": -0.743, "structure_is_from": "Alexandria"}, {"formula": "ZrMnPd6", "space_group": "P4/mmm", "share_of_atoms": 0.333, "formation_energy_eV_per_atom": -0.619, "structure_is_from": "Alexandria"}], "energy_above_that_mixture_meV_per_atom": -3}, "structure": {"cell": {"a": 3.976, "c": 11.883}, "sites": [["Zr", "2g", 0, 0, 0.3268], ["Mn", "1a", 0, 0, 0], ["Pd", "1c", 0.5, 0.5, 0], ["Pd", "2e", 0, 0.5, 0.5], ["Pd", "2h", 0.5, 0.5, 0.3332], ["Pd", "4i", 0, 0.5, 0.1649]], "relaxed_in": "r²SCAN", "before_relaxation": {"source": "a calculated one from the Alexandria database", "space_group": "P4/mmm", "cell": {"a": 4.009, "c": 11.947}, "sites": [["Zr", "2g", 0, 0, 0.3271], ["Mn", "1a", 0, 0, 0], ["Pd", "1c", 0.5, 0.5, 0], ["Pd", "2e", 0, 0.5, 0.5], ["Pd", "2h", 0.5, 0.5, 0.3325], ["Pd", "4i", 0, 0.5, 0.1636]]}}, "notes_on_the_results": {"notes": ["The relaxed crystal is itself among the listed phases, one from Alexandria."]}, "run_times": {"relaxation_and_ground_state": ["The learned potential PET-OMat, first guess at the structure, which DFT may not use (12 atoms): 11 s on 4 vCPUs (AMD EPYC).", "r²SCAN single point, 2 runs (12 atoms, spin-polarised): 15 s (50 k-points) and 20 s (256 k-points, light settings) on 4 vCPUs (AMD EPYC).", "r²SCAN single point, 9 runs (spin-polarised): from 13 s (24 atoms, 128 k-points, light settings) to 79 s (48 atoms, 64 k-points, light settings) on 16 vCPUs (AMD EPYC), summing to 4.3 min.", "r²SCAN relaxation, 3 runs (spin-polarised): from 14 s (12 atoms, 196 k-points, 5 steps) to 67 s (24 atoms, 324 k-points, 4 steps) on 16 vCPUs (AMD EPYC), summing to 1.8 min.", "r²SCAN single point with band energies (12 atoms, 648 k-points, bands at 126 k-points, spin-polarised): 35 s on 16 vCPUs (AMD EPYC).", "Together these used 1.8 vCPU-hours."]}}